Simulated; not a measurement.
{"formula": "Co3P6O20", "space_group": "C222_1", "property": "Bader charges", "method": {"name": "r²SCAN+U (U = 2.3 eV on Co), with Bader's analysis of the density", "program": "our DFT code", "known_error": "In our tests on over 100 crystals, our DFT code's and VASP's mean charges of an element differed by 0.01 e in the median, and by about 0.3 e at most, in perchlorates, where our DFT code's match a calculation with all the electrons."}, "notes": ["Sites are numbered by element in the order of the structure's list, and are given only where an element's atoms differ by 0.05 e or more.", "A Bader charge is not an oxidation state: in a salt it's usually smaller, and in an alloy it also counts how the atoms share the space.", "Our own script averages the atoms' charges, and gives any maximum of the density on a bond between two like atoms of a non-metal or metalloid to those atoms.", "The remaining notes are on the crystal's structure and ground state.", "In our tests on oxides, the gap in r²SCAN with a U missed measured ones by 0.5 eV on average, and was about as often too wide as too narrow.", "r²SCAN+U can choose the wrong magnetic order, or give one to a crystal that really has none."], "caution": "The crystal's structure or ground state is in some doubt; see the notes after the results.", "values": {"mean_charges_e": {"Co": 1.93, "P": 3.89, "O": -1.46}, "charges_of_unlike_sites_e": {"Co1": 1.82, "Co2": 1.97, "Co3": 2.0, "O1": -1.34, "O2": -1.43, "O3": -1.44, "O4": -1.45, "O5": -1.48, "O6": -1.38, "O7": -1.46, "O8": -1.58, "O9": -1.58, "O10": -1.4}, "mean_basin_volumes_Å3": {"Co": 8.1, "P": 2.9, "O": 16.4}}, "structure": {"cell": {"a": 10.123, "b": 13.142, "c": 12.239}, "sites": [["Co", "4a", 0.1392, 0, 0], ["Co", "4b", 0, 0.2422, 0.25], ["Co", "4b", 0, 0.7002, 0.25], ["P", "8c", 0.0556, 0.2031, 0.5151], ["P", "8c", 0.2313, 0.1394, 0.683], ["P", "8c", 0.2377, 0.0602, 0.2229], ["O", "8c", 0.0105, 0.2874, 0.5921], ["O", "8c", 0.0318, 0.1095, 0.9731], ["O", "8c", 0.0772, 0.2405, 0.4016], ["O", "8c", 0.1242, 0.3479, 0.2021], ["O", "8c", 0.1295, 0.137, 0.2108], ["O", "8c", 0.1307, 0.4007, 0.7625], ["O", "8c", 0.1387, 0.194, 0.7582], ["O", "8c", 0.1942, 0.0212, 0.6857], ["O", "8c", 0.1992, 0.1673, 0.5595], ["O", "8c", 0.2448, 0.5004, 0.6166]], "relaxed_in": "r²SCAN+U (U = 2.3 eV on Co)", "starting_structure": "a calculated one from the Materials Project"}, "ground_state": {"method": "r²SCAN+U", "program": "our DFT code", "energy_above_hull_meV_per_atom": 88, "magnetic_order": "ferrimagnetic", "kind_of_order_is_decided_in_this_method": false}, "notes_on_the_results": {"notes": ["The basins leave out 9% of the cell, where the density is under 0.001 electrons per bohr³.", "The remaining notes are on the crystal's structure and ground state.", "Started from a learned potential's guess instead, DFT relaxes the crystal into another form, with space group C222_1 and 13.43 Å³ per atom, which is 7 meV per atom lower, and which the energy above the hull doesn't count.", "The magnetic order is undecided, since the lowest states are too close to rank with confidence."]}, "run_times": {"this_property": ["Our DFT code, r²SCAN+U single point with Bader charges (58 atoms, 64 k-points, spin-polarised): 4.5 min on 16 vCPUs (AMD EPYC)."]}}